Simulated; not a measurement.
{"formula": "MgNiSb", "space_group": "Pnma", "property": "electric field gradients and quadrupole couplings", "method": {"name": "r²SCAN", "program": "our DFT code", "known_error": "In our tests on 74 crystals, 83 quadrupole couplings of various elements lay typically 10% from the measured ones, and within 25% four times in five, though small ones can be far off."}, "notes": ["The gradients are for atoms at rest. Vzz is the tensor's principal value of largest size. A coupling is the size of eQVzz/h, for the isotope's tabulated quadrupole moment Q (Stone, IAEA, INDC(NDS)-0833, 2021).", "Spin–orbit coupling is left out, which can move the gradients at and beside Sb. In our tests it moved some heavy elements' by next to nothing, and Bi's in Bi₂Se₃ by over half.", "The gradient at Ni is less sure than the known error says. In our repeats of gradients over 0.3 × 10²¹ V/m² that passed our other checks, our DFT code's and VASP's sizes differed by over a quarter at 17 of 48 sites of Ni and 12 of 44 of Ir, against 4% of all others."], "caution": "Some of these results are doubtful; see the notes after them.", "structure": {"cell": {"a": 7.421, "b": 4.188, "c": 7.015}, "sites": [["Mg", "4c", 0.0045, 0.25, 0.2099], ["Ni", "4c", 0.3968, 0.25, 0.9327], ["Sb", "4c", 0.2395, 0.25, 0.5962]], "relaxed_in": "r²SCAN", "starting_structure": "a calculated one from the Open Quantum Materials Database"}, "values": {"sites": {"Mg": {"Vzz_1e21_V_per_m2": 1.05, "asymmetry": 0.6, "isotope": "25Mg", "quadrupole_coupling_size_MHz": 5.07, "highest_NQR_line_MHz": 1.43}, "Ni": {"Vzz_1e21_V_per_m2": 1.64, "asymmetry": 0.55, "isotope": "61Ni", "quadrupole_coupling_size_MHz": 6.42, "highest_NQR_line_MHz": 3.36}, "Sb": {"Vzz_1e21_V_per_m2": -4.18, "asymmetry": 0.23, "Vzz_axis": "at 12° to its shortest bond (to Ni)", "isotope": "121Sb", "quadrupole_coupling_size_MHz": 54.8, "highest_NQR_line_MHz": 16.3}}}, "ground_state": {"method": "r²SCAN", "program": "our DFT code", "energy_above_hull_meV_per_atom": 108, "magnetic_order": "none"}, "notes_on_the_results": {"notes": ["By Löwdin's projections, Sb's p orbital along the axis of Vzz holds 1.49 electrons, and the two across it 1.43 each on average. These counts move charge from anions to cations, so they compare only between sites with like neighbours, and to about 0.03 electron. In our tests an imbalance of under 0.2 electron followed the gradient poorly.", "At Mg and Ni, a coarser mesh of k-points may change the gradient by up to a quarter, or by 0.04 × 10²¹ V/m² where it is small.", "The remaining notes are on the crystal's structure and ground state.", "The crystal lies 108 meV per atom above another structure of this formula, one from the Materials Project in space group F-43m."]}, "run_times": {"this_property": ["Our DFT code, r²SCAN single point with electric field gradients (12 atoms, 910 k-points): 29 s on 16 vCPUs (Intel Xeon).", "Our DFT code, r²SCAN single point with electric field gradients (12 atoms, 400 k-points): 59 s on 4 vCPUs (Intel Xeon).", "Our DFT code, r²SCAN single point (12 atoms, 400 k-points): 99 s on 4 vCPUs (Intel Xeon).", "Together these used 18 vCPU-minutes."]}}